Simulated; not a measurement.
{"formula": "CaPtO3", "space_group": "P6_322", "property": "electric field gradients and quadrupole couplings", "method": {"name": "r²SCAN", "program": "dft", "known_error": "In our tests on 74 crystals, 83 quadrupole couplings of various elements lay typically 10% from the measured ones, and within 25% four times in five, though small ones can be far off."}, "notes": ["The gradients are for atoms at rest. Vzz is the tensor's principal value of largest size. A coupling is the size of eQVzz/h, for the isotope's tabulated quadrupole moment Q (Stone, IAEA, INDC(NDS)-0833, 2021).", "Spin–orbit coupling is left out, which can move the gradients at and beside Pt. In our tests it moved some heavy elements' by next to nothing, and Bi's in Bi₂Se₃ by over half.", "The remaining notes are on the crystal's structure and ground state.", "In our tests on compounds of Rh, Ir, Pd, Pt or Au with oxygen or a halogen, the gap in r²SCAN was typically 30 to 50% narrower than HSE06's, which may itself be too wide.", "With spin–orbit coupling a gap in r²SCAN is usually too narrow, so it needn't be nearer the real one than the gap without."], "values": {"sites": {"Ca": {"Vzz_1e21_V_per_m2": -1.83, "asymmetry": 0.0, "isotope": "43Ca", "quadrupole_coupling_size_MHz": 1.81, "highest_NQR_line_MHz": 0.387}, "Pt": {"Vzz_1e21_V_per_m2": null}, "O": {"Vzz_1e21_V_per_m2": -14.1, "asymmetry": 0.21, "Vzz_axis": "at right angles to c", "isotope": "17O", "quadrupole_coupling_size_MHz": 8.73, "highest_NQR_line_MHz": 2.6}}}, "structure": {"cell": {"a": 5.369, "c": 5.508}, "sites": [["Ca", "2c", "1/3", "2/3", 0.25], ["Pt", "2b", 0, 0, 0.25], ["O", "6g", 0.722, 0, 0]], "relaxed_in": "r²SCAN", "starting_structure": "a calculated one from the Alexandria database"}, "ground_state": {"method": "r²SCAN", "program": "dft", "energy_above_hull_meV_per_atom": 82, "magnetic_order": "none"}, "notes_on_the_results": {"notes": ["In 10²¹ V/m², Vzz comes out as +6.68 (asymmetry 0.00) at Pt. That isn't given as a value, since it's what is left of large parts that cancel, on which our codes have disagreed.", "By Löwdin's projections, O's p orbital along the axis of Vzz holds 1.87 electrons, and the two across it 1.54 each on average. These counts move charge from anions to cations, so they compare only between sites with like neighbours, and to about 0.03 electron. In our tests such counts followed large changes of a gradient, but not always those of about 10%.", "The remaining notes are on the crystal's structure and ground state.", "The crystal lies 82 meV per atom above another structure of this formula, a measured one (COD 9010961) in space group Cmcm."]}, "run_times": {"this_property": ["r²SCAN single point with electric field gradients (10 atoms, 7×7×7 k-mesh): 9 s on 4 vCPUs (AMD EPYC).", "r²SCAN single point (10 atoms, 7×7×7 k-mesh): 10 s on 4 vCPUs (AMD EPYC).", "Together these used 76 vCPU-seconds."]}}